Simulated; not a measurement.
{"subject": "Diffusion of one Pt adatom at an A step (with a square microfacet) of Zr(0001)", "series": ["Adatoms at an A step (with a square microfacet) of Zr(0001), in which the adatom changes", "Pt adatoms at an A step (with a square microfacet) of metals' close-packed faces, in which the substrate's metal changes"], "substrate": "The cell has Zr₁₀₈ and one adatom, in 9.55 × 22.64 Å at 90°, and is 26.0 Å high. It was cut from the hcp crystal (a = 3.185 Å in PBEsol, and r²SCAN+rVV10's c/a of 1.589), with close-packed rows along x, and its lowest 54 atoms are held. The slab is the vicinal (1 0 -1 8) face, whose straight steps have no kinks and lie only four or five rows apart. The clean slab was relaxed in each semilocal method, also from one random shake, which found nothing lower by over 0.02 eV. No other reconstruction was tried, whatever the real face does.", "method": {"PBEsol": "Plane-wave PAW in the DFT code, with a cutoff of 420 eV (the middle of a smooth one), 3 × 2 k-points shifted off Γ, Gaussian smearing of 0.15 eV extrapolated to zero, and a dipole correction. Sites and saddles were run without spin, unless a test of each found a lower magnetic state. Each site and saddle is converged to 0.03 eV/Å on DFT's own forces, and each saddle's DFT curvature along its path is negative or nearly zero, unless a doubt says otherwise. Forces had an SCF tolerance of 1e-6 eV an atom, which is looser than the default. Each energy had the default, and the program's search for lower electronic states. In a magnetic slab that search keeps the order of the slab's moments.", "r²SCAN+rVV10": "Converged in the same way at its own lattice constant (+1.5%), with a cutoff of 570 eV. Its points began at PBEsol's, and it had no search of its own for other sites or paths.", "RPBE": "Converged in the same way at its own lattice constant (+2.4%), with a cutoff of 420 eV. Its points began at PBEsol's, and it had no search of its own for other sites or paths.", "search": "The learned potential PET-MAD-S v1.6.0 and then PET-OMAD-S v1.0.0, corrected to this case's 51 PBEsol points, proposed the structures. From 21 unlike places it found 6 sites and traced 5 paths between sites, and 3 exchanges with one surface atom, of which DFT followed the lowest if it came within about 0.6 eV of the hops. Every energy here is DFT's, but which sites a saddle joins, and the stability of each point in other directions, rest on that corrected potential.", "left_out": "The energies have no zero-point or thermal part, and no spin–orbit coupling. The cell is neutral, and the surface has no defects but those named."}, "known_errors": ["Against 5 measured barriers along steps, r²SCAN+rVV10's median error is 35% (0.27 eV), and against 10 measured Ehrlich–Schwoebel barriers it is 0.15 eV (120% of their mean size), with 0.68 eV the worst. PBEsol's are 39% and 136%, and RPBE's 30% and 98%. Always guessing the median measured value would err by 18% and 0.05 eV (44%), so both miss our marks. It was noticed afterwards that one measured descent probably counts from a trap at the step's brink. Counted so, r²SCAN+rVV10's median error falls to 0.10 eV (85%), which still misses. Real steps have kinks, at which descent can be easier. On flat faces, mostly of metals, r²SCAN+rVV10's barriers have a median error of 26% against 87 measurements, which misses our mark of 20%.", "Against 26 measured adsorption energies of metal atoms, nearly all on metals, r²SCAN+rVV10's median error is 26% (0.53 eV; always guessing the measured median gives 15%), and it binds too strongly in 21. That misses our mark of 10%.", "A harder search from other starts, begun on another potential, was made for 7 random cases of this sort (1 slower one had not ended, and may do worse). It changed none of 27 barriers by over 0.03 eV, and 1 more had a value in only one of the searches. Rearranged structures are only met by chance, and it met one over 0.1 eV below the usual search's lowest in none of those cases.", "In 4 random cases at steps, one more layer with a finer k-mesh and more vacuum changed barriers by a mean of 0.02 eV (4% of their mean size) and at most 0.05 eV, and adsorption energies by a mean of 0.01 eV (1% or less of their mean size) and at most 0.01 eV. It changed one case's Ehrlich–Schwoebel barriers by more, from +0.09 to -0.06 eV by a hop, and from -0.07 to -0.16 by exchange. Wider terraces weren't tried. "], "meanings": "An adsorption energy is from the clean slab and the free atom, and is negative where the atom binds. The terrace's hop runs along the step, between the first and second rows behind the edge's own. A barrier for descending counts from the lowest site at the brink, or from the terrace's if the brink has none. An Ehrlich–Schwoebel barrier is the descent's saddle less that of the terrace's hop. In an exchange the adatom takes the place of an atom of the edge, and pushes it out to the step's foot. Exchange on the terrace and along the foot isn't covered, though on some (100) faces it is the terrace's easier move.", "doubts": ["Some of these results are doubtful; see the notes after them."], "energies_eV": {"barrier for hopping on the terrace": {"PBEsol": 0.365, "r²SCAN+rVV10": 0.368, "RPBE": 0.324}, "barrier for hopping along the step's foot": {"PBEsol": 0.511, "r²SCAN+rVV10": 0.609, "RPBE": 0.528}, "barrier for descending by a hop": {"PBEsol": 1.323, "r²SCAN+rVV10": 1.32, "RPBE": 1.078}, "Ehrlich–Schwoebel barrier, by a hop": {"PBEsol": 1.083, "r²SCAN+rVV10": 1.008, "RPBE": 0.875}, "barrier for descending by exchange": {"PBEsol": 0.222, "r²SCAN+rVV10": 0.332, "RPBE": 0.502}, "Ehrlich–Schwoebel barrier, by exchange": {"PBEsol": -0.018, "r²SCAN+rVV10": 0.019, "RPBE": 0.299}, "energy at the step's foot, from the terrace": {"PBEsol": -0.569, "r²SCAN+rVV10": -0.693, "RPBE": -0.372}, "adsorption energy at the step's foot": {"PBEsol": -8.436, "r²SCAN+rVV10": -8.28, "RPBE": -7.118}}, "agreement_between_methods": ["The barrier for hopping along the step's foot spans 0.098 eV among these 3 methods, or 18% of their mean size.", "The adsorption energy at the step's foot spans 1.318 eV among these 3 methods, or 17% of their mean size.", "Of descent by a hop and descent by exchange, descent by exchange is lower in PBEsol, r²SCAN+rVV10 and RPBE."], "rates_per_second": {"about": "At 25, 100, 250 and 400 °C, for crossing one copy of that saddle from the site that its barrier counts from, by transition-state theory with no tunnelling or recrossing. Every method takes PBEsol's prefactors, which treat the adatom alone, on a held slab, as a quantum harmonic oscillator. The prefactors haven't been checked against measurements, and an error of 0.1 eV in a barrier changes a rate 49-fold at 25 °C and 5.6-fold at 400 °C.", "hopping on the terrace": {"prefactor": "2.2e12, 2.2e12, 2.2e12, 2.2e12 (from vibrations of 2.1, 2.2 and 4.1 THz at the site, and 2.3 and 4.0 THz across the saddle)", "PBEsol": "1.5e6, 2.6e7, 6.7e8, 4.1e9", "r²SCAN+rVV10": "1.3e6, 2.4e7, 6.3e8, 3.9e9", "RPBE": "7.4e6, 9.3e7, 1.7e9, 8.3e9", "fastest_over_slowest": "5.5, 3.9, 2.7, 2.1"}, "hopping along the step's foot": {"prefactor": "2.4e12, 2.4e12, 2.4e12, 2.4e12 (from vibrations of 2.4, 2.8 and 3.2 THz at the site, and 2.4 and 3.6 THz across the saddle)", "PBEsol": "5.5e3, 3.0e5, 2.8e7, 3.5e8", "r²SCAN+rVV10": "1.2e2, 1.4e4, 3.2e6, 6.5e7", "RPBE": "2.8e3, 1.8e5, 1.9e7, 2.6e8", "fastest_over_slowest": "45, 21, 8.8, 5.4"}, "descending by a hop": {"prefactor": "2.1e12, 2.1e12, 2.0e12, 2.0e12 (from vibrations of 2.1, 2.3 and 4.1 THz at the site, and 2.4 and 4.1 THz across the saddle)", "PBEsol": "8.9e-11, 2.8e-6, 3.7e-1, 2.5e2", "r²SCAN+rVV10": "1.0e-10, 3.0e-6, 3.9e-1, 2.7e2", "RPBE": "1.2e-6, 5.7e-3, 8.4e1, 1.7e4", "fastest_over_slowest": "1.4e4, 2.0e3, 2.3e2, 68"}, "descending by exchange": {"prefactor": "2.2e12, 2.2e12, 2.2e12, 2.2e12 (assumed to be that for hopping on the terrace, so these rates may be tenfold off or more)", "PBEsol": "3.9e8, 2.2e9, 1.6e10, 4.8e10", "r²SCAN+rVV10": "5.4e6, 7.2e7, 1.4e9, 7.2e9", "RPBE": "7.2e3, 3.7e5, 3.2e7, 3.8e8", "fastest_over_slowest": "5.4e4, 6.0e3, 5.0e2, 1.2e2"}}, "sites_and_saddles_in_PBEsol": {"terrace site": {"nearest_neighbours_A": "2 Zr at 2.59, 1 Zr at 2.60", "distance_beyond_the_edge's_row_A": -4.52, "height_over_the_edge's_row_A": 1.88, "most_displaced_atom_of_the_slab": "Zr, by 0.07 Å", "adatom's_Hirshfeld_moment_muB": 0.0, "change_in_the_work_function_eV": 0.0, "atoms_around_the_adatom_A": "Pt 0.00 0.00 0.00; Zr 1.62 -0.49 -1.96; Zr -1.62 -0.49 -1.96; Zr 0.00 2.25 -1.30; Zr 0.00 -3.18 -2.41; Zr -3.17 2.31 -1.28; Zr 3.17 2.31 -1.28"}, "saddle on the terrace": {"energy_over_the_terrace_site_eV": 0.365, "nearest_neighbours_A": "1 Zr at 2.56, 2 Zr at 2.64", "distance_beyond_the_edge's_row_A": -3.73, "height_over_the_edge's_row_A": 1.93, "most_displaced_atom_of_the_slab": "Zr, by 0.09 Å", "adatom's_Hirshfeld_moment_muB": 0.0, "change_in_the_work_function_eV": 0.01, "adatom's_rough_share_of_the_motion_along_the_path": 0.51, "atoms_around_the_adatom_A": "Pt 0.00 0.00 0.00; Zr 0.01 -1.28 -2.22; Zr -1.54 1.55 -1.47; Zr 1.55 1.55 -1.46; Zr -3.20 -1.26 -2.13; Zr 3.21 -1.26 -2.13"}, "site at the brink": {"energy_over_the_terrace_site_eV": 0.125, "nearest_neighbours_A": "1 Zr at 2.55, 2 Zr at 2.60", "distance_beyond_the_edge's_row_A": -1.52, "height_over_the_edge's_row_A": 1.82, "most_displaced_atom_of_the_slab": "Zr, by 0.24 Å", "adatom's_Hirshfeld_moment_muB": 0.0, "change_in_the_work_function_eV": 0.04, "atoms_around_the_adatom_A": "Pt 0.00 0.00 0.00; Zr 0.00 2.12 -1.41; Zr 1.60 -0.65 -1.95; Zr -1.60 -0.65 -1.95; Zr 3.20 1.88 -1.38; Zr -3.20 1.88 -1.38"}, "saddle of the descent by a hop": {"energy_over_the_terrace_site_eV": 1.448, "nearest_neighbours_A": "2 Zr at 2.50", "distance_beyond_the_edge's_row_A": 1.33, "height_over_the_edge's_row_A": 1.53, "most_displaced_atom_of_the_slab": "Zr, by 0.10 Å", "adatom's_Hirshfeld_moment_muB": 0.0, "change_in_the_work_function_eV": 0.17, "adatom's_rough_share_of_the_motion_along_the_path": 0.89, "atoms_around_the_adatom_A": "Pt 0.00 0.00 0.00; Zr 1.58 -0.88 -1.73; Zr -1.58 -0.88 -1.73; Zr 0.00 -3.49 -2.30; Zr 1.58 1.55 -3.67; Zr -1.59 1.56 -3.67"}, "saddle of the descent by exchange": {"energy_over_the_terrace_site_eV": 0.347, "nearest_neighbours_A": "2 Zr at 2.61, 1 Zr at 2.66, 1 Zr at 2.75, 1 Zr at 2.91", "distance_beyond_the_edge's_row_A": -0.63, "height_over_the_edge's_row_A": 0.83, "most_displaced_atom_of_the_slab": "Zr, by 1.44 Å, with its neighbours 1 Pt at 2.61, 1 Zr at 2.71, 1 Zr at 2.91, 1 Zr at 3.05, 1 Zr at 3.24 Å", "adatom's_Hirshfeld_moment_muB": 0.0, "change_in_the_work_function_eV": 0.07, "adatom's_rough_share_of_the_motion_along_the_path": 0.5, "atoms_around_the_adatom_A": "Pt 0.00 0.00 0.00; Zr -1.42 2.08 -0.71; Zr 1.08 -2.06 -1.19; Zr 2.52 0.72 -0.45; Zr -2.02 -1.44 -1.18; Zr 0.56 0.59 -2.80; Zr -4.01 0.75 -0.62; Zr -2.49 0.73 -3.22"}, "site at the step's foot": {"energy_over_the_terrace_site_eV": -0.569, "nearest_neighbours_A": "2 Zr at 2.62, 2 Zr at 2.72, 1 Zr at 3.07", "distance_beyond_the_edge's_row_A": 2.21, "height_over_the_edge's_row_A": -0.44, "most_displaced_atom_of_the_slab": "Zr, by 0.20 Å", "adatom's_Hirshfeld_moment_muB": 0.0, "change_in_the_work_function_eV": 0.07, "atoms_around_the_adatom_A": "Pt 0.00 0.00 0.00; Zr 1.66 0.27 -2.01; Zr -1.66 0.27 -2.01; Zr 1.63 -2.18 0.02; Zr -1.63 -2.18 0.02; Zr 0.00 2.81 -1.22; Zr 0.00 -2.40 -2.50"}, "saddle along the step's foot": {"energy_over_the_terrace_site_eV": -0.058, "nearest_neighbours_A": "1 Zr at 2.54, 1 Zr at 2.66, 1 Zr at 2.88, 1 Zr at 2.89", "distance_beyond_the_edge's_row_A": 3.16, "height_over_the_edge's_row_A": -0.65, "most_displaced_atom_of_the_slab": "Zr, by 0.41 Å", "adatom's_Hirshfeld_moment_muB": 0.0, "change_in_the_work_function_eV": 0.04, "adatom's_rough_share_of_the_motion_along_the_path": 0.83, "atoms_around_the_adatom_A": "Pt 0.00 0.00 0.00; Zr -0.83 -0.77 -2.27; Zr 0.99 2.07 -1.35; Zr 2.23 -0.75 -1.66; Zr -0.60 -2.83 -0.11; Zr -2.16 1.88 -1.23; Zr 2.51 -3.20 -0.02"}}, "clean_surface": {"work_function_eV": {"PBEsol": 3.89, "r²SCAN+rVV10": 3.81, "RPBE": 3.64}, "largest_Hirshfeld_moment_of_an_atom_muB": {"PBEsol": 0.0, "r²SCAN+rVV10": 1.02, "RPBE": 0.37}}, "free_atom": {"moment_muB": {"PBEsol": 2.0, "r²SCAN+rVV10": 2.0, "RPBE": 2.0}, "has_fractional_occupations_in": ["PBEsol"]}, "notes_on_the_results": {"doubts": ["For the terrace site, saddle on the terrace, site at the brink, saddle of the descent by a hop and saddle along the step's foot, the program warned in RPBE that it couldn't confirm the electronic state as the lowest.", "The clean slab is magnetic in r²SCAN+rVV10 (up to 1.02 μB on an atom) and RPBE (up to 0.37 μB on an atom), but not in PBEsol. That magnetism may be an error of the functional, which its values then carry."]}, "run_times": ["r²SCAN+rVV10 relaxation of a bulk metal in the DFT code (2 atoms): 15 s on 8 vCPUs (AMD EPYC).", "r²SCAN+rVV10 relaxation of a clean slab (108 atoms): 445 s on one H100.", "PBEsol relaxation of a bulk metal in the DFT code (2 atoms): 10 s on 8 vCPUs (AMD EPYC).", "PBEsol relaxation of a clean slab, 2 runs (108 atoms): 20 to 35 s each on one H100.", "search for sites and paths on the learned potential PET-MAD-S v1.6.0 (109 atoms): 984 s on 8 vCPUs (AMD EPYC).", "PBEsol single points that steer the search in the DFT code, 9 runs (109 atoms): 15 to 30 s each on one H100.", "search for sites and paths on the learned potential PET-OMAD-S v1.0.0, corrected to the DFT points so far, 4 runs (109 atoms): 271 to 578 s each on 8 vCPUs (AMD EPYC, Intel Xeon).", "PBEsol points that settle a minimum, and its search for lower states, in the DFT code, 4 runs (109 atoms): 49 to 60 s each on one H100.", "PBEsol points that settle a saddle, and its search for lower states, in the DFT code, 5 runs (109 atoms): 44 to 101 s each on one H100.", "PBEsol single point of a clean slab, with the search for lower states, in the DFT code (108 atoms): 33 s on one H100.", "PBEsol states of a free atom in the DFT code (1 atoms): 16 s on 8 vCPUs (AMD EPYC).", "PBEsol single points for the adatom's vibrations in the DFT code, 6 runs (109 atoms): 25 to 34 s each on one H100.", "r²SCAN+rVV10 single point of a clean slab, with the search for lower states, in the DFT code (108 atoms): 89 s on one H100.", "r²SCAN+rVV10 states of a free atom in the DFT code (1 atoms): 323 s on 8 vCPUs (AMD EPYC).", "r²SCAN+rVV10 points that settle a minimum, and its search for lower states, in the DFT code, 3 runs (109 atoms): 145 to 185 s each on one H100.", "r²SCAN+rVV10 points that settle a saddle, and its search for lower states, in the DFT code, 5 runs (109 atoms): 210 to 300 s each on one H100.", "RPBE relaxation of a bulk metal in the DFT code (2 atoms): 9 s on 8 vCPUs (AMD EPYC).", "RPBE relaxation of a clean slab, 2 runs (108 atoms): 68 to 99 s each on one H100.", "RPBE single point of a clean slab, with the search for lower states, in the DFT code (108 atoms): 57 s on one H100.", "RPBE states of a free atom in the DFT code (1 atoms): 24 s on 8 vCPUs (AMD EPYC).", "RPBE points that settle a minimum, and its search for lower states, in the DFT code, 3 runs (109 atoms): 91 to 122 s each on one H100.", "RPBE points that settle a saddle, and its search for lower states, in the DFT code, 5 runs (109 atoms): 128 to 158 s each on one H100."]}